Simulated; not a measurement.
{"formula": "ScPSe2S2", "space_group": "P-1", "property": "phonon spectrum", "method": {"name": "harmonic phonons by finite displacements in r²SCAN+rVV10", "program": "The DFT code for the forces and phonopy 4.13 for the interpolation, with our own scripts for the force constants and sums", "known_error": "In our tests of r²SCAN on insulators without moments, the highest optical frequency at Γ, without any longitudinal shift, was typically 1.3% from the measured one (91 crystals) and the entropy at 298 K 1.2% (62), with nine in ten within about 6 and 4%, but one soft polar mode was 30% too low."}, "notes": ["The force constants are from frozen waves at 8 distinct wavevectors, on a superlattice that is at least 12 Å across.", "The LO–TO splitting is from Born charges and ε∞ found by perturbation theory with r²SCAN.", "The optical frequencies at Γ are without the shift of the longitudinal modes.", "The sums over the modes are given whether or not the crystal survives to each temperature, and leave out anharmonicity and thermal expansion.", "An instability between the calculated wavevectors could be missed, as could a weak one to a uniform strain.", "The Debye temperature is that of a Debye spectrum with the same mean frequency, and can lie far from the usual one, which rests on the sound waves.", "The dispersion's lines are in the reciprocal axes of the conventional cell, and run from Γ up to the wave that doubles the primitive cell. A point with * is interpolated, which is least sure for the lowest branches, and can make a real mode imaginary. At ζ = 0 the longitudinal modes have their shift for that direction.", "Wavevectors q are in the reciprocal axes of the conventional cell.", "The remaining notes are on the crystal's structure and ground state.", "The gap in r²SCAN+rVV10 is typically 20 to 30% too narrow, by our tests."], "caution": "Some of these results are doubtful; see the notes after them.", "structure": {"cell": {"a": 6.354, "b": 6.606, "c": 6.871, "alpha": 86.88, "beta": 89.64, "gamma": 80.6}, "sites": [["Sc", "2i", 0.2081, 0.19, 0.062], ["P", "2i", 0.3057, 0.769, 0.8077], ["Se", "2i", 0.1092, 0.5264, 0.7731], ["Se", "2i", 0.4174, 0.2622, 0.3793], ["S", "2i", 0.0745, 0.0243, 0.7521], ["S", "2i", 0.406, 0.7862, 0.09]], "relaxed_in": "r²SCAN+rVV10", "starting_structure": "a calculated one from the Open Quantum Materials Database"}, "values": {"has_imaginary_modes": false, "highest_frequency_cm-1": 550, "optical_frequencies_at_gamma_cm-1": [69, 76, 85, 96, 97, 110, 112, 124, 146, 147, 157, 166, 176, 177, 193, 195, 213, 216, 225, 239, 239, 255, 259, 283, 293, 326, 331, 448, 458, 513, 519, 539, 541], "highest_longitudinal_frequency_at_gamma_cm-1": 550, "frequencies_at_zone_boundary_cm-1": {"q = (0, 0, 1/2)": [25, 29, 46, 54, 81, 86, 92, 100, 106, 110, 126, 145, 146, 157, 168, 176, 179, 192, 194, 215, 217, 225, 239, 240, 255, 260, 278, 301, 327, 333, 450, 456, 518, 519, 538, 546], "q = (1/2, 0, 0)": [35, 50, 61, 73, 78, 92, 100, 106, 114, 116, 117, 129, 139, 154, 163, 168, 189, 189, 206, 212, 217, 237, 237, 246, 264, 278, 281, 297, 326, 328, 455, 472, 516, 523, 545, 545], "q = (0, 1/2, 0)": [39, 45, 50, 66, 66, 84, 85, 112, 116, 122, 132, 139, 155, 156, 166, 180, 196, 200, 202, 211, 222, 225, 237, 239, 255, 257, 276, 288, 329, 333, 458, 459, 519, 523, 533, 538], "q = (1/2, 0, 1/2)": [40, 54, 57, 68, 70, 95, 101, 105, 115, 118, 122, 130, 147, 153, 164, 165, 188, 189, 204, 209, 215, 238, 238, 239, 264, 273, 285, 295, 327, 327, 457, 465, 515, 527, 536, 546], "q = (1/2, 1/2, 1/2)": [44, 56, 73, 76, 86, 95, 96, 105, 107, 115, 135, 139, 147, 158, 165, 168, 193, 197, 203, 218, 220, 230, 234, 239, 263, 271, 276, 283, 325, 328, 461, 464, 518, 519, 530, 541], "q = (0, 1/2, 1/2)": [46, 46, 52, 72, 78, 79, 83, 112, 113, 122, 130, 141, 154, 157, 166, 180, 192, 201, 201, 212, 222, 225, 237, 237, 255, 258, 271, 290, 327, 335, 450, 461, 514, 523, 533, 539], "q = (1/2, 1/2, 0)": [46, 56, 73, 76, 81, 90, 97, 101, 112, 112, 135, 137, 148, 161, 163, 173, 194, 195, 206, 217, 221, 232, 233, 239, 263, 272, 272, 287, 326, 329, 455, 475, 516, 522, 534, 540]}, "dispersion_cm-1": {"(ζ, 0, 0)": {"ζ = 0": [0, 0, 0, 69, 76, 85, 97, 97, 110, 112, 124, 146, 148, 157, 167, 176, 179, 195, 204, 213, 217, 225, 239, 244, 255, 283, 290, 296, 326, 331, 458, 458, 519, 524, 539, 548], "ζ = 1/4*": [23, 29, 60, 69, 75, 91, 98, 100, 109, 112, 120, 135, 141, 160, 165, 178, 183, 193, 197, 211, 222, 230, 239, 245, 259, 281, 286, 297, 325, 330, 455, 467, 517, 524, 542, 547], "ζ = 1/2": [35, 50, 61, 73, 78, 92, 100, 106, 114, 116, 117, 129, 139, 154, 163, 168, 189, 189, 206, 212, 217, 237, 237, 246, 264, 278, 281, 297, 326, 328, 455, 472, 516, 523, 545, 545]}, "(0, ζ, 0)": {"ζ = 0": [0, 0, 0, 70, 76, 85, 97, 99, 110, 112, 124, 146, 148, 157, 171, 176, 177, 195, 197, 213, 225, 225, 239, 247, 255, 261, 283, 297, 326, 335, 458, 459, 519, 522, 539, 541], "ζ = 1/4*": [20, 28, 48, 65, 74, 86, 88, 105, 114, 117, 129, 138, 151, 157, 170, 177, 188, 197, 201, 213, 222, 223, 237, 246, 255, 259, 280, 292, 327, 334, 458, 459, 519, 522, 536, 540], "ζ = 1/2": [39, 45, 50, 66, 66, 84, 85, 112, 116, 122, 132, 139, 155, 156, 166, 180, 196, 200, 202, 211, 222, 225, 237, 239, 255, 257, 276, 288, 329, 333, 458, 459, 519, 523, 533, 538]}, "(0, 0, ζ)": {"ζ = 0": [0, 0, 0, 69, 76, 85, 97, 97, 110, 112, 124, 146, 148, 157, 167, 176, 177, 193, 195, 213, 218, 225, 239, 240, 255, 259, 283, 300, 326, 333, 449, 458, 516, 519, 539, 546], "ζ = 1/4*": [16, 20, 31, 61, 82, 84, 95, 98, 108, 111, 125, 145, 147, 158, 167, 176, 178, 193, 195, 214, 218, 225, 239, 240, 255, 259, 280, 301, 327, 333, 449, 457, 517, 519, 539, 546], "ζ = 1/2": [25, 29, 46, 54, 81, 86, 92, 100, 106, 110, 126, 145, 146, 157, 168, 176, 179, 192, 194, 215, 217, 225, 239, 240, 255, 260, 278, 301, 327, 333, 450, 456, 518, 519, 538, 546]}}, "density_of_states": {"bin_width_cm-1": 40, "percent_of_modes": [3, 10, 15, 10, 13, 13, 10, 4, 6, 0, 0, 6, 3, 8]}, "mean_frequency_cm-1": 228, "mean_frequency_by_element_cm-1": {"Sc": 198, "P": 390, "Se": 140, "S": 252}, "debye_temperature_of_the_mean_frequency_K": 438, "widest_gap_cm-1": 111, "branch_groups": [{"branches": 28, "range_cm-1": [0, 305], "kinetic_energy_percent": {"Se": 40, "S": 33, "Sc": 21}}, {"branches": 2, "range_cm-1": [325, 337], "kinetic_energy_percent": {"S": 55, "Se": 24, "P": 18}}, {"branches": 2, "range_cm-1": [448, 477], "kinetic_energy_percent": {"P": 75, "Se": 13, "S": 11}}, {"branches": 4, "range_cm-1": [513, 550], "kinetic_energy_percent": {"P": 61, "S": 35}}], "zero_point_energy_meV_per_atom": 42.5, "vibrational_free_energy_meV_per_atom": {"50 K": 42, "100 K": 38, "200 K": 22, "298 K": -4, "600 K": -125, "1000 K": -344}, "vibrational_entropy_J_per_K_mol_atoms": {"50 K": 3.5, "100 K": 10.0, "200 K": 21.4, "298 K": 29.7, "600 K": 45.9, "1000 K": 58.4}, "isochoric_heat_capacity_J_per_K_mol_atoms": {"50 K": 6.1, "100 K": 12.9, "200 K": 19.5, "298 K": 22.0, "600 K": 24.1, "1000 K": 24.6}, "isochoric_specific_heat_at_298_K_J_per_g_K": 0.443, "mean_on_site_force_constant_N_per_m": {"Sc": 120, "P": 329, "Se": 132, "S": 150}, "rms_displacement_along_one_axis_at_298_K_Å": {"Sc": 0.116, "P": 0.11, "Se": 0.127, "S": 0.118}, "rms_displacement_along_one_axis_at_0_K_Å": {"Sc": 0.05, "P": 0.048, "Se": 0.048, "S": 0.054}, "rms_displacement_by_axis_at_298_K_Å": {"Sc": {"a": 0.1, "b": 0.108, "c": 0.136}, "P": {"a": 0.097, "b": 0.103, "c": 0.128}, "Se": {"a": 0.107, "b": 0.131, "c": 0.139}, "S": {"a": 0.113, "b": 0.116, "c": 0.128}}}, "ground_state": {"method": "r²SCAN+rVV10", "program": "dft", "energy_above_hull_meV_per_atom": 5, "magnetic_order": "none"}, "notes_on_the_results": {"notes": ["The zone's boundary is listed only where a wave doubles the cell. The softest mode there has 45% of its kinetic energy on Se, 26% on S, 18% on Sc and 11% on P, and moves the atoms mostly along b.", "The displacements are rough, since they rest on long waves that slide layers, chains or molecules past one another."]}, "run_times": {"this_property": ["r²SCAN+rVV10 single point, 163 runs: from 9 s (12 atoms, 96 k-points) to 62 s (24 atoms, 48 k-points) on 16 vCPUs (Intel Xeon), summing to 81 min.", "r²SCAN DFPT permittivity and Born charges with their ground state (12 atoms, 60 k-points, further k-points of its own for the field's response): 41 s on 16 vCPUs (Intel Xeon).", "phonopy, phonon spectrum and thermal properties from given force constants (12 atoms): 4 s on 4 vCPUs (AMD EPYC).", "phonopy, phonon density of states from given force constants (12 atoms): 2 s on 4 vCPUs (AMD EPYC).", "phonopy, phonon dispersion from given force constants (12 atoms): 1 s on 4 vCPUs (AMD EPYC).", "Together these used 22 vCPU-hours."]}}